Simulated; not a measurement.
{"series": "CH₃OH splitting across P–O in amorphous films", "what_changes": "the film", "about": "These values are gathered from the members' own records, and the series may have further members that aren't given here. A pair of members is compared in the methods that have both. The methods disagree on it if two put it in opposite orders, each by more than any stated margin, and it's otherwise too close to tell if one is within that margin. Signs are counted likewise. A percentage is null where the mean size is within the margin. Agreement between methods doesn't show that they're right.", "quantities": [{"quantity": "the lowest top over the free gas, in eV", "methods_and_checks": ["Plane-wave PAW DFT in VASP 6.6.1, at Γ, in periodic amorphous cells with no surface, which a learned potential quenched or annealed and DFT relaxed. The learned potential PET-MAD searched the bonds, and r²SCAN+rVV10 repeated a few. The other methods are single points at its structures. A molecule H–Y splits across a bond M–X, to give M–Y and X–H. It reacts, with no second one to help it, and energies have no zero-point term. A top is a path's highest saddle, and its barrier counts from the lowest minimum found before it, inside the film. A lowest value is among the few bonds that DFT repeated, and a typical one is a mean over about three near the potential's median. Energies over the free gas include the strain of making room in a cell of fixed volume, which a surface would spare, and which can outweigh the bonds' own energies in a dense film or for a large molecule. At a metal, Y usually ends among several cations, of which M is only one and needn't be the nearest, so a film's different bonds can give much the same products. In a silicate X may have no second Si, so that the reaction there cuts no bridge between two Si. These reactions missed our thin check against measurements: the lowest energies of reaction were about 1.1 eV (530%) too low, the measured ones lay between our lowest and typical ones, and one of three orders was wrong. In small molecules all four functionals put such tops about 0.2 eV (15%) under CCSD(T)'s, so their agreement doesn't bound the error. A typical value is also unsure by about 0.2 eV (11 to 27%), from the choice of bonds. In films with a metal, a harder search moved values by up to 0.4 eV (about half their size), and a large molecule's typical ones by far more."], "members": [{"member": "borophosphosilicate glass with three B and two P to 14 Si", "note": "The path's stretches weren't all joined by saddles' own descents, so it may have a further hump.", "r²SCAN+rVV10": 0.64, "r²SCAN": 1.01, "rev-vdW-DF2": 0.69, "PBE0-D3(BJ)": 0.77}, {"member": "phosphosilicate glass with one P to eight Si", "note": "The path's stretches weren't all joined by saddles' own descents, so it may have a further hump.", "r²SCAN+rVV10": 0.6, "r²SCAN": 0.98, "rev-vdW-DF2": 0.66, "PBE0-D3(BJ)": 0.72}], "agreement": {"margin": 0.1, "all methods": {"on_each_member's_sign": {"agree": 2, "disagree": 0}, "on_each_pair's_order": {"agree": 0, "disagree": 0, "too_close_to_tell": 1}}, "r²SCAN against r²SCAN+rVV10": {"on_each_member's_sign": {"agree": 2, "disagree": 0}, "on_each_pair's_order": {"agree": 0, "disagree": 0, "too_close_to_tell": 1}, "mean_difference": 0.375, "mean_absolute_difference_as_percent_of_the_mean_size": 60.5, "mean_absolute_difference_in_changes_between_members_as_percent_of_their_mean_size": null}, "rev-vdW-DF2 against r²SCAN+rVV10": {"on_each_member's_sign": {"agree": 2, "disagree": 0}, "on_each_pair's_order": {"agree": 0, "disagree": 0, "too_close_to_tell": 1}, "mean_difference": 0.055, "mean_absolute_difference_as_percent_of_the_mean_size": 8.9, "mean_absolute_difference_in_changes_between_members_as_percent_of_their_mean_size": null}, "PBE0-D3(BJ) against r²SCAN+rVV10": {"on_each_member's_sign": {"agree": 2, "disagree": 0}, "on_each_pair's_order": {"agree": 0, "disagree": 0, "too_close_to_tell": 1}, "mean_difference": 0.125, "mean_absolute_difference_as_percent_of_the_mean_size": 20.2, "mean_absolute_difference_in_changes_between_members_as_percent_of_their_mean_size": null}}}, {"quantity": "the barrier at the bond with the lowest top, in eV", "methods_and_checks": ["Plane-wave PAW DFT in VASP 6.6.1, at Γ, in periodic amorphous cells with no surface, which a learned potential quenched or annealed and DFT relaxed. The learned potential PET-MAD searched the bonds, and r²SCAN+rVV10 repeated a few. The other methods are single points at its structures. A molecule H–Y splits across a bond M–X, to give M–Y and X–H. It reacts, with no second one to help it, and energies have no zero-point term. A top is a path's highest saddle, and its barrier counts from the lowest minimum found before it, inside the film. A lowest value is among the few bonds that DFT repeated, and a typical one is a mean over about three near the potential's median. Energies over the free gas include the strain of making room in a cell of fixed volume, which a surface would spare, and which can outweigh the bonds' own energies in a dense film or for a large molecule. At a metal, Y usually ends among several cations, of which M is only one and needn't be the nearest, so a film's different bonds can give much the same products. In a silicate X may have no second Si, so that the reaction there cuts no bridge between two Si. These reactions missed our thin check against measurements: the lowest energies of reaction were about 1.1 eV (530%) too low, the measured ones lay between our lowest and typical ones, and one of three orders was wrong. In small molecules all four functionals put such tops about 0.2 eV (15%) under CCSD(T)'s, so their agreement doesn't bound the error. A typical value is also unsure by about 0.2 eV (11 to 27%), from the choice of bonds. In films with a metal, a harder search moved values by up to 0.4 eV (about half their size), and a large molecule's typical ones by far more."], "members": [{"member": "borophosphosilicate glass with three B and two P to 14 Si", "note": "The path's stretches weren't all joined by saddles' own descents, so it may have a further hump.", "r²SCAN+rVV10": 1.31, "r²SCAN": 1.32, "rev-vdW-DF2": 1.24, "PBE0-D3(BJ)": 1.34}, {"member": "phosphosilicate glass with one P to eight Si", "note": "The path's stretches weren't all joined by saddles' own descents, so it may have a further hump.", "r²SCAN+rVV10": 1.18, "r²SCAN": 1.19, "rev-vdW-DF2": 1.15, "PBE0-D3(BJ)": 1.19}], "agreement": {"margin": 0.1, "all methods": {"on_each_member's_sign": {"agree": 2, "disagree": 0}, "on_each_pair's_order": {"agree": 0, "disagree": 0, "too_close_to_tell": 1}}, "r²SCAN against r²SCAN+rVV10": {"on_each_member's_sign": {"agree": 2, "disagree": 0}, "on_each_pair's_order": {"agree": 1, "disagree": 0}, "mean_difference": 0.01, "mean_absolute_difference_as_percent_of_the_mean_size": 0.8, "mean_absolute_difference_in_changes_between_members_as_percent_of_their_mean_size": 0.0}, "rev-vdW-DF2 against r²SCAN+rVV10": {"on_each_member's_sign": {"agree": 2, "disagree": 0}, "on_each_pair's_order": {"agree": 0, "disagree": 0, "too_close_to_tell": 1}, "mean_difference": -0.05, "mean_absolute_difference_as_percent_of_the_mean_size": 4.0, "mean_absolute_difference_in_changes_between_members_as_percent_of_their_mean_size": 30.8}, "PBE0-D3(BJ) against r²SCAN+rVV10": {"on_each_member's_sign": {"agree": 2, "disagree": 0}, "on_each_pair's_order": {"agree": 1, "disagree": 0}, "mean_difference": 0.02, "mean_absolute_difference_as_percent_of_the_mean_size": 1.6, "mean_absolute_difference_in_changes_between_members_as_percent_of_their_mean_size": 15.4}}}, {"quantity": "the lowest energy of reaction, in eV", "methods_and_checks": ["Plane-wave PAW DFT in VASP 6.6.1, at Γ, in periodic amorphous cells with no surface, which a learned potential quenched or annealed and DFT relaxed. The learned potential PET-MAD searched the bonds, and r²SCAN+rVV10 repeated a few. The other methods are single points at its structures. A molecule H–Y splits across a bond M–X, to give M–Y and X–H. It reacts, with no second one to help it, and energies have no zero-point term. A top is a path's highest saddle, and its barrier counts from the lowest minimum found before it, inside the film. A lowest value is among the few bonds that DFT repeated, and a typical one is a mean over about three near the potential's median. Energies over the free gas include the strain of making room in a cell of fixed volume, which a surface would spare, and which can outweigh the bonds' own energies in a dense film or for a large molecule. At a metal, Y usually ends among several cations, of which M is only one and needn't be the nearest, so a film's different bonds can give much the same products. In a silicate X may have no second Si, so that the reaction there cuts no bridge between two Si. These reactions missed our thin check against measurements: the lowest energies of reaction were about 1.1 eV (530%) too low, the measured ones lay between our lowest and typical ones, and one of three orders was wrong. In small molecules all four functionals put such tops about 0.2 eV (15%) under CCSD(T)'s, so their agreement doesn't bound the error. A typical value is also unsure by about 0.2 eV (11 to 27%), from the choice of bonds. In films with a metal, a harder search moved values by up to 0.4 eV (about half their size), and a large molecule's typical ones by far more."], "members": [{"member": "borophosphosilicate glass with three B and two P to 14 Si", "r²SCAN+rVV10": -0.83, "r²SCAN": -0.44, "rev-vdW-DF2": -0.67, "PBE0-D3(BJ)": -0.69}, {"member": "phosphosilicate glass with one P to eight Si", "r²SCAN+rVV10": -0.93, "r²SCAN": -0.51, "rev-vdW-DF2": -0.74, "PBE0-D3(BJ)": -0.81}], "agreement": {"margin": 0.1, "all methods": {"on_each_member's_sign": {"agree": 2, "disagree": 0}, "on_each_pair's_order": {"agree": 0, "disagree": 0, "too_close_to_tell": 1}}, "r²SCAN against r²SCAN+rVV10": {"on_each_member's_sign": {"agree": 2, "disagree": 0}, "on_each_pair's_order": {"agree": 0, "disagree": 0, "too_close_to_tell": 1}, "mean_difference": 0.405, "mean_absolute_difference_as_percent_of_the_mean_size": 46.0, "mean_absolute_difference_in_changes_between_members_as_percent_of_their_mean_size": 30.0}, "rev-vdW-DF2 against r²SCAN+rVV10": {"on_each_member's_sign": {"agree": 2, "disagree": 0}, "on_each_pair's_order": {"agree": 0, "disagree": 0, "too_close_to_tell": 1}, "mean_difference": 0.175, "mean_absolute_difference_as_percent_of_the_mean_size": 19.9, "mean_absolute_difference_in_changes_between_members_as_percent_of_their_mean_size": 30.0}, "PBE0-D3(BJ) against r²SCAN+rVV10": {"on_each_member's_sign": {"agree": 2, "disagree": 0}, "on_each_pair's_order": {"agree": 0, "disagree": 0, "too_close_to_tell": 1}, "mean_difference": 0.13, "mean_absolute_difference_as_percent_of_the_mean_size": 14.8, "mean_absolute_difference_in_changes_between_members_as_percent_of_their_mean_size": 20.0}}}, {"quantity": "a typical top over the free gas, in eV", "methods_and_checks": ["Plane-wave PAW DFT in VASP 6.6.1, at Γ, in periodic amorphous cells with no surface, which a learned potential quenched or annealed and DFT relaxed. The learned potential PET-MAD searched the bonds, and r²SCAN+rVV10 repeated a few. The other methods are single points at its structures. A molecule H–Y splits across a bond M–X, to give M–Y and X–H. It reacts, with no second one to help it, and energies have no zero-point term. A top is a path's highest saddle, and its barrier counts from the lowest minimum found before it, inside the film. A lowest value is among the few bonds that DFT repeated, and a typical one is a mean over about three near the potential's median. Energies over the free gas include the strain of making room in a cell of fixed volume, which a surface would spare, and which can outweigh the bonds' own energies in a dense film or for a large molecule. At a metal, Y usually ends among several cations, of which M is only one and needn't be the nearest, so a film's different bonds can give much the same products. In a silicate X may have no second Si, so that the reaction there cuts no bridge between two Si. These reactions missed our thin check against measurements: the lowest energies of reaction were about 1.1 eV (530%) too low, the measured ones lay between our lowest and typical ones, and one of three orders was wrong. In small molecules all four functionals put such tops about 0.2 eV (15%) under CCSD(T)'s, so their agreement doesn't bound the error. A typical value is also unsure by about 0.2 eV (11 to 27%), from the choice of bonds. In films with a metal, a harder search moved values by up to 0.4 eV (about half their size), and a large molecule's typical ones by far more."], "members": [{"member": "borophosphosilicate glass with three B and two P to 14 Si", "note": "It's over 3 bonds. A doubt at one of them: The path's stretches weren't all joined by saddles' own descents, so it may have a further hump. A doubt at one of them: The path's stretches weren't all joined by saddles' own descents, so it may have a further hump.", "r²SCAN+rVV10": 1.39, "r²SCAN": 1.8, "rev-vdW-DF2": 1.39, "PBE0-D3(BJ)": 1.57}, {"member": "phosphosilicate glass with one P to eight Si", "note": "It's over 3 bonds. A doubt at one of them: The path's stretches weren't all joined by saddles' own descents, so it may have a further hump. A doubt at one of them: The path's stretches weren't all joined by saddles' own descents, so it may have a further hump. A doubt at one of them: The path's stretches weren't all joined by saddles' own descents, so it may have a further hump.", "r²SCAN+rVV10": 1.28, "r²SCAN": 1.7, "rev-vdW-DF2": 1.35, "PBE0-D3(BJ)": 1.44}], "agreement": {"margin": 0.1, "all methods": {"on_each_member's_sign": {"agree": 2, "disagree": 0}, "on_each_pair's_order": {"agree": 0, "disagree": 0, "too_close_to_tell": 1}}, "r²SCAN against r²SCAN+rVV10": {"on_each_member's_sign": {"agree": 2, "disagree": 0}, "on_each_pair's_order": {"agree": 0, "disagree": 0, "too_close_to_tell": 1}, "mean_difference": 0.415, "mean_absolute_difference_as_percent_of_the_mean_size": 31.1, "mean_absolute_difference_in_changes_between_members_as_percent_of_their_mean_size": 9.1}, "rev-vdW-DF2 against r²SCAN+rVV10": {"on_each_member's_sign": {"agree": 2, "disagree": 0}, "on_each_pair's_order": {"agree": 0, "disagree": 0, "too_close_to_tell": 1}, "mean_difference": 0.035, "mean_absolute_difference_as_percent_of_the_mean_size": 2.6, "mean_absolute_difference_in_changes_between_members_as_percent_of_their_mean_size": 63.6}, "PBE0-D3(BJ) against r²SCAN+rVV10": {"on_each_member's_sign": {"agree": 2, "disagree": 0}, "on_each_pair's_order": {"agree": 1, "disagree": 0}, "mean_difference": 0.17, "mean_absolute_difference_as_percent_of_the_mean_size": 12.7, "mean_absolute_difference_in_changes_between_members_as_percent_of_their_mean_size": 18.2}}}, {"quantity": "a typical barrier, in eV"}, {"quantity": "a typical energy of reaction, in eV", "methods_and_checks": ["Plane-wave PAW DFT in VASP 6.6.1, at Γ, in periodic amorphous cells with no surface, which a learned potential quenched or annealed and DFT relaxed. The learned potential PET-MAD searched the bonds, and r²SCAN+rVV10 repeated a few. The other methods are single points at its structures. A molecule H–Y splits across a bond M–X, to give M–Y and X–H. It reacts, with no second one to help it, and energies have no zero-point term. A top is a path's highest saddle, and its barrier counts from the lowest minimum found before it, inside the film. A lowest value is among the few bonds that DFT repeated, and a typical one is a mean over about three near the potential's median. Energies over the free gas include the strain of making room in a cell of fixed volume, which a surface would spare, and which can outweigh the bonds' own energies in a dense film or for a large molecule. At a metal, Y usually ends among several cations, of which M is only one and needn't be the nearest, so a film's different bonds can give much the same products. In a silicate X may have no second Si, so that the reaction there cuts no bridge between two Si. These reactions missed our thin check against measurements: the lowest energies of reaction were about 1.1 eV (530%) too low, the measured ones lay between our lowest and typical ones, and one of three orders was wrong. In small molecules all four functionals put such tops about 0.2 eV (15%) under CCSD(T)'s, so their agreement doesn't bound the error. A typical value is also unsure by about 0.2 eV (11 to 27%), from the choice of bonds. In films with a metal, a harder search moved values by up to 0.4 eV (about half their size), and a large molecule's typical ones by far more."], "members": [{"member": "borophosphosilicate glass with three B and two P to 14 Si", "note": "It's over 3 bonds. ", "r²SCAN+rVV10": -0.4, "r²SCAN": 0.01, "rev-vdW-DF2": -0.23, "PBE0-D3(BJ)": -0.25}, {"member": "phosphosilicate glass with one P to eight Si", "note": "It's over 3 bonds.", "r²SCAN+rVV10": -0.07, "r²SCAN": 0.34, "rev-vdW-DF2": 0.09, "PBE0-D3(BJ)": 0.06}], "agreement": {"margin": 0.1, "all methods": {"on_each_member's_sign": {"agree": 0, "disagree": 0, "too_close_to_tell": 2}, "on_each_pair's_order": {"agree": 1, "disagree": 0}}, "r²SCAN against r²SCAN+rVV10": {"on_each_member's_sign": {"agree": 0, "disagree": 0, "too_close_to_tell": 2}, "on_each_pair's_order": {"agree": 1, "disagree": 0}, "mean_difference": 0.41, "mean_absolute_difference_as_percent_of_the_mean_size": 174.5, "mean_absolute_difference_in_changes_between_members_as_percent_of_their_mean_size": 0.0}, "rev-vdW-DF2 against r²SCAN+rVV10": {"on_each_member's_sign": {"agree": 1, "disagree": 0, "too_close_to_tell": 1}, "on_each_pair's_order": {"agree": 1, "disagree": 0}, "mean_difference": 0.165, "mean_absolute_difference_as_percent_of_the_mean_size": 70.2, "mean_absolute_difference_in_changes_between_members_as_percent_of_their_mean_size": 3.0}, "PBE0-D3(BJ) against r²SCAN+rVV10": {"on_each_member's_sign": {"agree": 1, "disagree": 0, "too_close_to_tell": 1}, "on_each_pair's_order": {"agree": 1, "disagree": 0}, "mean_difference": 0.14, "mean_absolute_difference_as_percent_of_the_mean_size": 59.6, "mean_absolute_difference_in_changes_between_members_as_percent_of_their_mean_size": 6.1}}}]}